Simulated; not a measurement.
{"formula": "Ti3VRu2", "space_group": "P4/mmm", "property": "plasma frequency and Fermi velocity", "method": {"name": "r²SCAN", "program": "The DFT code and BoltzTraP2 26.3.1", "known_error": "In our tests on 28 metals, its plasma frequencies missed the measured ones by 13% in the median and were mostly too high, most of all in the magnets Fe and FeSn, at 1.7 and 2.6 times the measured."}, "notes": ["BoltzTraP2 interpolated the bands from 1903 irreducible k-points. The sums over the Fermi surface are at 300 K, without spin–orbit coupling. The plasma frequency is Drude's, unscreened. All electrons are taken to have one mean free path λ, which isn't calculated. Correlations that make electrons heavier are left out.", "These are the figures of the magnetic order that is given, and can change much with that order.", "The remaining notes are on the crystal's structure and ground state.", "r²SCAN can give a metal moments that are too large, or that the real one lacks, and can choose the wrong order."], "structure": {"cell": {"a": 3.088, "c": 9.367}, "sites": [["Ti", "1a", 0, 0, 0], ["Ti", "2g", 0, 0, 0.3245], ["V", "1d", 0.5, 0.5, 0.5], ["Ru", "2h", 0.5, 0.5, 0.1641]], "relaxed_in": "r²SCAN", "starting_structure": "a calculated one from the Alexandria database"}, "values": {"plasma_frequency_eV": 3.28, "rms_fermi_velocity_1e5_m_per_s": 3.21, "resistivity_times_mean_free_path_1e-16_ohm_m2": 19.8, "lowest_plasma_frequency_eV": 3.01, "highest_plasma_frequency_eV": 3.41, "resistivity_times_mean_free_path_along_best_axis_1e-16_ohm_m2": 18.2, "resistivity_times_mean_free_path_along_worst_axis_1e-16_ohm_m2": 24.2}, "ground_state": {"method": "r²SCAN", "program": "dft", "energy_above_hull_meV_per_atom": 0, "magnetic_order": "antiferromagnetic"}, "notes_on_the_results": {"notes": ["The plasma frequency is 3.41 eV in the ab plane and 3.01 along c, with a root mean square of 3.28. On their own k-mesh, these sums have 0.59 states per eV and atom at the Fermi level.", "The resistivity times λ is 18.2 × 10⁻¹⁶ Ω m² in the ab plane and 24.2 along c, with a harmonic mean of 19.8."]}, "run_times": {"this_property": ["r²SCAN single point with band energies, 13 runs (12 atoms, 486 k-points, spin-polarised): from 18 s (bands at 56 k-points) to 47 s (bands at 475 k-points) on 16 vCPUs (AMD EPYC), summing to 8.2 min.", "BoltzTraP2, band interpolation and Boltzmann transport, 5 runs (12 atoms, 16 bands): from 5 s (56 irreducible k-points) to 35 s (1,903 irreducible k-points) on 4 vCPUs (AMD EPYC), summing to 63 s.", "Together these used 2.3 vCPU-hours."]}}